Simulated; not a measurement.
{"formula": "Ag2(HF)2(HF2)F2", "space_group": "C2/c", "property": "magnetic ground state among collinear orders", "method": {"name": "r²SCAN", "program": "dft", "known_error": "On insulators without a U in our tests, it told rightly whether a magnet has a net moment or is an antiferromagnet in 124 of 135, missed measured ordered moments by 0.4 μB on average, and gave an order to 9 of 22 that really have none. Its competing phases and elements may have used any of our builds. Put on one zero, their energies agreed within 0.13 meV per atom in nine of ten, but about one magnetic run in fifty ended in another state."}, "notes": ["The moments are spins alone, and a site's is that within a sphere whose radius is about 0.4 of its atom's shortest bond.", "A label such as F2 counts that element's sites, in the structure's order."], "caution": "Some of these results are doubtful; see the notes after them.", "structure": {"cell": {"a": 10.46, "b": 6.707, "c": 10.281, "beta": 116.65}, "sites": [["Ag", "8f", 0.0685, 0.245, 0.0061], ["H", "4e", 0, 0.5003, 0.25], ["H", "8f", 0.168, 0.0738, 0.7646], ["F", "8f", -0.0157, 0.5016, 0.3523], ["F", "8f", 0.109, 0.0362, 0.628], ["F", "8f", 0.2095, 0.11, 0.8735]], "relaxed_in": "r²SCAN", "starting_structure": "a calculated one from the Alexandria database"}, "values": {"magnetic_order": "ferromagnetic", "kind_of_order_is_decided_in_this_method": false, "net_moment_μB_per_formula_unit": 1.0, "magnetisation_T": 0.072, "site_moments_μB": {"Ag": 0.33, "F2": 0.08}, "list_of_orders": [{"order": "parallel spins", "energy_meV_per_magnetic_atom": 0}, {"order": "spins opposed in none of the Ag–Ag pairs at 3.57 Å, none at 3.69 Å, none at 3.85 Å and all at 4.80 Å", "energy_meV_per_magnetic_atom": 0.5}, {"order": "spins opposed in none of the Ag–Ag pairs at 3.57 Å, none at 3.69 Å, all at 3.85 Å and all at 4.80 Å", "energy_meV_per_magnetic_atom": 0.6}, {"order": "spins opposed in none of the Ag–Ag pairs at 3.57 Å, none at 3.69 Å, all at 3.85 Å and none at 4.80 Å", "energy_meV_per_magnetic_atom": 0.8}, {"order": "spins opposed in all of the Ag–Ag pairs at 3.57 Å, all at 3.69 Å, all at 3.85 Å and none at 4.80 Å", "energy_meV_per_magnetic_atom": 76}]}, "ground_state": {"method": "r²SCAN", "program": "dft", "energy_above_hull_meV_per_atom": 43}, "notes_on_the_results": {"notes": ["By their coarse meshes of k-points, the list's energies can be several meV off.", "The magnetic order is undecided, since the lowest states are too close to rank with confidence. One of them has opposed spins and no net moment, and the values are for another.", "This is the lowest state found from 18 collinear starts. The list's distances and energies, per Ag, are from rougher runs with fewer k-points, on the structure relaxed from parallel spins. With the full k-points, and relaxed only where that promised a gain, the best other state lies 0.5 meV per Ag higher. In the rougher runs, an opposed order at +1.1 meV per Ag has a gap in r²SCAN that is 0.13 eV wider than parallel spins'. The list leaves out further states, from +0.9 up. In the list, the state at +76 is a metal.", "Without a U, the gap in r²SCAN of a compound with moments on an open d shell can be several times too narrow."]}}